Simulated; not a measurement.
{"formula": "SrCO3", "space_group": "Pnma", "property": "lattice thermal conductivity", "of": {"temperature_K": 300}, "method": {"name": "the phonons' Boltzmann equation with three-phonon, four-phonon and isotope scattering, and wave-like tunnelling between branches, on forces from r²SCAN", "program": "The DFT code, and phono3py 4.13, with our own scripts for the force constants, the four-phonon rates and the isotopes' scattering", "known_error": "In our test of r²SCAN near 300 K on 44 crystals that are bonded in three dimensions, it lay typically 13% above single crystals' measured values and 50% above polycrystals', and one in ten was off by a factor of 2. Our first tests had four-phonon rates from the quartic constants alone. With this record's method, on r²SCAN's or r²SCAN+rVV10's forces from the DFT code, 68 crystals' conductivities near 300 K lay a median of 12% above their measured values, and missed them by a factor of 1.3 on average. Most of those have no molecular ion."}, "notes": ["The conductivity is a mean over directions, for the perfect lattice as it is at 0 K, whether or not that survives to this temperature.", "The force constants were fitted to the forces in 70 randomly displaced supercells, with Born charges found by perturbation theory with r²SCAN.", "The strongest bonds set the cubic forces' share, which says little of a loosely held atom.", "The carriers' medians are weighted by the heat that each mode carries, and that of the free path needn't be the product of the other two. These medians follow whichever modes still carry the heat, so more scattering can raise them.", "Branches are counted from the lowest at each wavevector.", "The phonons' mesh has 315 wavevectors, and a listed mode's share of the heat is that of all its equivalent wavevectors together. The modes nearest Γ also stand for the longer waves that the mesh misses, so their shares, and those of the lowest frequencies, depend on the mesh.", "Tunnelling between branches is in the conductivity, and is left out of the shares of the heat and of the medians.", "The grains' walls are taken to scatter every phonon. The values by axis within one grain have the bulk crystal's tunnelling.", "An element's sites are numbered in the order in which the structure lists them.", "Wavevectors q are in the reciprocal axes of the conventional cell.", "The remaining notes are on the crystal's structure and ground state.", "The gap in r²SCAN is typically 20 to 30% too narrow, by our tests."], "structure": {"cell": {"a": 5.987, "b": 5.114, "c": 8.434}, "sites": [["Sr", "4c", 0.2434, 0.25, 0.0837], ["C", "4c", 0.087, 0.25, 0.7416], ["O", "4c", 0.0963, 0.25, 0.5894], ["O", "8d", 0.0876, 0.0321, 0.8183]], "relaxed_in": "r²SCAN", "starting_structure": "a measured one from the Crystallography Open Database"}, "values": {"conductivity_W_per_m_K": 3.7, "conductivity_by_axis_W_per_m_K": {"a": 3.7, "b": 3.8, "c": 3.6}, "isotopically_pure_conductivity_W_per_m_K": 3.8, "conductivity_in_100_nm_grains_W_per_m_K": 3.0, "conductivity_by_axis_within_one_100_nm_grain_W_per_m_K": {"a": 2.9, "b": 3.2, "c": 3.0}, "frequency_below_which_heat_is_carried_in_100_nm_grains_cm-1": {"50%": 86, "90%": 200}, "percent_of_heat_by_the_lowest_three_branches_in_100_nm_grains": 50, "lattice_thermal_diffusivity_mm2_per_s": 1.8, "isochoric_heat_capacity_MJ_per_m3_K": 2.09, "heat_carriers": {"median_free_path_nm": 12, "median_speed_km_per_s": 2.7, "median_lifetime_ps": 4.0, "percent_of_heat_capacity_that_carries_half_the_heat": 2.3}, "frequency_below_which_heat_is_carried_cm-1": {"50%": 72, "90%": 188}, "percent_of_heat_by_frequency_cm-1": {"0 to 50": 30, "50 to 75": 22, "75 to 100": 15, "100 to 125": 10, "125 to 150": 8, "150 to 175": 4, "175 to 200": 3, "200 to 225": 4, "over 225": 5}, "percent_of_heat_by_branch": {"1": 19, "2": 17, "3": 22, "4": 6, "5": 4, "6": 3, "7 to 60": 30}, "modes_that_carry_the_most_heat": [{"branch": 3, "at": "q = (1/7, 0, 0)", "equivalent_wavevectors": 2, "frequency_cm-1": 36, "speed_km_per_s": 4.4, "lifetime_ps": 41, "percent_of_heat": 4.6}, {"branch": 3, "at": "q = (0, 0, 1/5)", "equivalent_wavevectors": 2, "frequency_cm-1": 42, "speed_km_per_s": 5.3, "lifetime_ps": 18, "percent_of_heat": 2.8}, {"branch": 1, "at": "q = (1/7, 0, 1/5)", "equivalent_wavevectors": 4, "frequency_cm-1": 28, "speed_km_per_s": 2.4, "lifetime_ps": 35, "percent_of_heat": 2.0}, {"branch": 1, "at": "q = (1/7, 1/9, 0)", "equivalent_wavevectors": 4, "frequency_cm-1": 33, "speed_km_per_s": 2.9, "lifetime_ps": 25, "percent_of_heat": 1.9}, {"branch": 3, "at": "q = (1/7, 1/9, 1/5)", "equivalent_wavevectors": 8, "frequency_cm-1": 71, "speed_km_per_s": 5.1, "lifetime_ps": 4.4, "percent_of_heat": 1.9}, {"branch": 3, "at": "q = (0, 1/9, 1/5)", "equivalent_wavevectors": 4, "frequency_cm-1": 62, "speed_km_per_s": 5.7, "lifetime_ps": 6.0, "percent_of_heat": 1.8}, {"branch": 3, "at": "q = (1/7, 0, 1/5)", "equivalent_wavevectors": 4, "frequency_cm-1": 58, "speed_km_per_s": 4.9, "lifetime_ps": 7.3, "percent_of_heat": 1.7}, {"branch": 3, "at": "q = (1/7, 1/9, 0)", "equivalent_wavevectors": 4, "frequency_cm-1": 55, "speed_km_per_s": 5.3, "lifetime_ps": 6.4, "percent_of_heat": 1.7}], "heat_capacity_weighted_anharmonic_linewidth_percent_of_frequency": 1.8, "cubic_forces_at_classical_thermal_displacements_percent_of_harmonic": 13, "four_phonon_percent_of_heat_carrying_phonons_scattering": 11, "tunnelling_percent_of_conductivity": 7}, "measured": ["Measured: thermal conductivity 1.34 W/(m K) (polycrystal, 99% dense, 304 K, steady state)."], "ground_state": {"method": "r²SCAN", "program": "dft", "energy_above_hull_meV_per_atom": 0, "magnetic_order": "none"}, "notes_on_the_results": {"notes": ["The isotopes' scattering is by Tamura's formula, with each atom's density of modes from our own sum over 16,666 wavevectors, in place of phono3py's widths.", "The four-phonon rates are our own sum of the golden rule. Beside the quartic constants, their amplitude has the cubic ones in second order, which cancel much of the quartic term where stiff bonds swing.", "Resonances, which the three-phonon rates already count, are subtracted from the four-phonon ones, and a rate that then falls below zero is set to zero.", "The conductivity would be 15% higher without four-phonon scattering, and 1% lower in the relaxation-time approximation.", "Our own correction for the longest sound waves, which phono3py's mesh samples poorly, gives 12% of the conductivity.", "Tunnelling isn't calculated again for the mean values without four-phonon scattering, with one isotope of each element and in grains, but is held at 0.25 W/(m K).", "By the fitted force constants, the lowest optical mode at Γ is 101 cm⁻¹, with 65% of its kinetic energy on Sr and 28% on O (14% on O2 and 13% on O1); and the lowest mode of the waves that double the cell, at q = (0, 0, 1/2), is 58 cm⁻¹, moving the atoms mostly along a, with 64% of its kinetic energy on Sr and 30% on O (18% on O2 and 12% on O1).", "A separate calculation of its harmonic spectrum, by frozen waves, found no imaginary mode at its own wavevectors."]}, "run_times": {"this_property": ["Drawing of randomly displaced supercells: 2 s on 4 vCPUs (AMD EPYC).", "r²SCAN single point, 64 runs: from 9 s (100 atoms, 2 k-points) to 19 s (80 atoms, 2×2×2 k-mesh) on 16 vCPUs (AMD EPYC), summing to 14 min.", "r²SCAN single point, 10 runs: from 14 s (60 atoms, 4 k-points) to 23 s (80 atoms, 3 k-points) on 4 vCPUs (AMD EPYC), summing to 3.1 min.", "r²SCAN DFPT permittivity and Born charges with their ground state (20 atoms, 36 k-points, further k-points of its own for the field's response): 14 s on 16 vCPUs (AMD EPYC).", "phono3py and our own script, phonon Boltzmann transport with three-phonon scattering and randomly sampled four-phonon processes, after a fit of force constants to given forces (20 atoms, 315 three-phonon q-points): 19 min on 16 vCPUs (AMD EPYC).", "Together these used 8.9 vCPU-hours."]}}